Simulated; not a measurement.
{"title": "Selective deposition: binding and first reactions of HCOOH [formic acid] on bare Ru(0001)", "notation": "A star marks what is bound to the surface.", "series": [{"series": "Selective deposition: HCOOH [formic acid] on each surface", "what_changes": "the surface"}, {"series": "Selective deposition: each inhibitor on bare Ru(0001)", "what_changes": "the inhibitor"}], "method": {"slab": "The slab was cut from the bulk crystal, with 4 atomic layers. The lowest 2 are held at the bulk's places. For this record DFT relaxed all but the 32 held atoms of the slab's 64 (Ru₆₄), in a periodic cell of 10.79 by 10.79 Å at 120° (1.01 nm²) that is 25 Å high.", "dft": "Plane-wave PAW DFT, with a cutoff of 540 eV (around which the plane waves fade out), a 3×3 mesh of k-points shifted from Γ by 0.5 and 0.5 of a step, Gaussian smearing of 0.2 eV and a dipole correction. Each gas is one molecule in a box, at the same cutoff. Structures were converged on r²SCAN+rVV10's own forces, to 0.03 eV/Å unless a doubt says otherwise, by our optimiser, in which a learned potential only chooses the next point. Each energy is then a single point with a search for lower electronic states, magnetic ones included. The values in optB88-vdW, rev-vdW-DF2 and RPBE are such single points on r²SCAN+rVV10's structures, and not those methods' own minima or saddles. RPBE has no dispersion term, so can put a state that dispersion binds, as it does a large adsorbed molecule, far too high.", "search_for_poses": "Poses of the whole molecule were proposed by the learned potential PET-MAD-S 1.6.0 and another learned potential, from 208 starts and by brief heating. DFT relaxed 6 of the lowest. The bound state is the lowest that stayed whole, of those and of the reactions' own starts, and a lower one may exist.", "search_for_reactions": "The sorts of reaction were chosen by rule, from the molecule's groups and the face's sites. Each was searched with the potential PET-MAD (PET-MAD-S 1.6, learned from r²SCAN without spin), with D3(BJ) added, from many docked starts at a few sites of each kind and from the lowest poses, by climbing from half-made bonds and by driving them. DFT followed the likeliest paths of the likeliest sorts, going by their tops and by how firmly their products are held. A product is its own path's, and a lower one may lie at another site. A saddle has a negative curvature in DFT, and was followed down on both sides. No barrier was searched for between the gas, the bound state and a path's own start. A lower path, or another reaction altogether, may exist.", "warnings": "The optimiser's points go through the program's interface for dynamics, which can warn of a trajectory's energy whenever the search jumps to an unrelated structure. A real change of electronic state at a given structure shows against its single point, and is then listed as a doubt.", "states": "All of these are r²SCAN+rVV10's, unless a key names another method. An atom's number is its place in the cell, and a bonded neighbour is any atom within about 1.3 times the sum of the covalent radii, which at a saddle can be a mere contact. Energies count from the surface before the step, with any arriving gas far away. An imaginary wavenumber is from DFT's curvature along a direction that the optimiser's model gave, so its size is a lower limit. Where a molecule has no bound empty level, its LUMO is a state of its box. A d band's centre is taken from 10 eV below the Fermi level to 5 eV above. The dipole is the whole cell's, and is positive where its positive end is on top. Lists of vibrations hold the other atoms still, and so can give a smaller imaginary one. Positions are those of the molecule and the atoms that hold it, with the vacuum along +z."}, "known_errors": ["This method's transition states missed our check against measurements: r²SCAN+rVV10 put 18 of 19, mostly of small molecules on silicon and metals, lower against the gas than experiments do, and was off by 0.38 eV on average (76% of their mean size, or 3.7 decades in a rate at 250 °C), and rev-vdW-DF2 by 0.30 eV (59%). A second check judged r²SCAN+rVV10's mean errors by pass marks that we fixed beforehand. Its measurements are mostly of small molecules, and its desorptions mostly of weakly bound ones, near 200 K. The 55 free-energy barriers to desorption from metals were 22% off, mostly too high, which passes, but is no better than guessing one value for all (rev-vdW-DF2 was 30% off, mostly too low, and misses). Without Au and Ag r²SCAN+rVV10's error is 32%, which would miss. The 31 on bare oxides and graphite were 18% off, which passes (rev-vdW-DF2 was 29% off, and misses). The 20 prefactors of desorption were 1.5 decades off, mostly too high, which only just passes, but is no better than guessing one value for all. The 16 free-energy barriers to a first reaction on metals were 26% off, mostly too low, which misses (rev-vdW-DF2 was 26% off, mostly too low, and misses). The 14 free-energy barriers to a layer's decomposition on metals were 51% off, mostly too high, which misses, and is no better than guessing one value for all (rev-vdW-DF2 was 50% off, and misses). The worst was four times too high, in a perfect layer that left its fragments no free site, and 3 more layers gave no value. The 10 chances that a precursor reacts at a collision were 4.2 decades off, too high in 8, which misses, and is no better than guessing one value for all (rev-vdW-DF2 was 4.0 decades off, too high in 8, and misses). About half of those references are our estimates from the dose that saturates a face, whereas the calculation is for its best site. The 12 chances that H₂ or CH₄ reacts at a collision with a metal were 1.6 decades off, too high in 12, which passes (rev-vdW-DF2 was 1.0 decades off, too high in 10, and passes). The 43 full layers' densities were 27% off, which misses. On metals the outcome was right for 42 of 43 molecules that react on heating, and 18 of 27 that leave whole, which misses. Another 5 of its slowest cases hadn't ended. No rate was checked for a precursor of Mo, Ru or Hf, on a native oxide, or for any precursor on a layer.", "In r²SCAN+rVV10, 39 bound states moved by 0.02 eV on average (1% of the binding), and by 0.2 eV at most. The tops of 34 fastest reactions moved by 0.11 eV (11% of the barrier): four were lower by 0.1 to 0.5 eV, and three were higher, the worst by 0.8 and 1.2 eV. Once a slower reaction's top fell by 0.5 eV, which made it the fastest. Both searches share their potentials and their rules for sites, so they can miss the same path.", "Outside the rates, energies are electronic ones, extrapolated to no smearing, with no zero-point, thermal or entropy terms and no spin–orbit coupling. They hold for this slab and coverage, and the slab's size wasn't varied for this case.", "The face is one ideal slab, without steps, defects or impurities other than any that its description names, and it carries one such molecule in each cell.", "These are calculated steps on ideal slabs, and no forecast of whether or where a film grows, even where the methods agree. A rule that we built on such steps called 22 of 50 published cases of selective deposition rightly (44%), where always saying “no selectivity” gets 25."], "binding": {"value": {"quantity": "adsorption energy, which is negative where it binds. With its sign turned it's the barrier to desorption, if none lies in the way of adsorption", "eV": {"r²SCAN+rVV10": -1.01, "optB88-vdW": -0.84, "rev-vdW-DF2": -0.82, "RPBE": -0.16}, "agreement": "The slab's 3 methods with dispersion agree on the sign, and span 0.19 eV, or 19% of r²SCAN+rVV10's value. RPBE, without dispersion, has the same sign as r²SCAN+rVV10."}, "relaxed_poses_above_the_lowest_in_r²SCAN+rVV10_eV": "0.00 (it reacted), 0.61, 0.61, 0.67, 0.88, 0.90. These are the relaxations' own energies, before any search for a lower magnetic state.", "held_by": "1 bond between its O and the face's Ru", "shortest_distances_Å": {"its O to the face's Ru": 2.16}, "its_most_stretched_bond": "O–H, by 4%", "states": {"the surface alone": {"bonded_neighbours_Å": {"Ru53": "9 Ru at 2.57 to 2.70", "Ru54": "9 Ru at 2.57 to 2.70"}, "bader_charges_e": {"Ru53": -0.06, "Ru54": -0.06}, "work_function_eV": 5.15, "d_band_centres_from_the_fermi_level_eV": {"Ru53": -1.65, "Ru54": -1.65}, "dipole_e_Å": 0.02}, "the free molecule": {"bonded_neighbours_Å": {"O65": "H68 0.97, C66 1.34", "O67": "C66 1.20", "H68": "O65 0.97"}, "bader_charges_e": {"O65": -1.15, "O67": -1.21, "H68": 0.59}, "homo_lumo_gap_eV": {"r²SCAN+rVV10": 6.06}}, "the bound molecule": {"bonded_neighbours_Å": {"Ru53": "9 Ru at 2.55 to 2.73", "Ru54": "O67 2.16, 9 Ru at 2.61 to 2.73", "O65": "H68 1.01, C66 1.30", "O67": "C66 1.23, Ru54 2.16", "H68": "O65 1.01"}, "bader_charges_e": {"Ru53": -0.11, "Ru54": 0.14, "O65": -1.18, "O67": -1.22, "H68": 0.54, "sum over the atoms from the gas": -0.06}, "work_function_eV": 4.47, "dipole_e_Å": 0.4}}, "vibrations": {"method": "r²SCAN+rVV10, harmonic, with imaginary wavenumbers written as negative", "moving_atoms": "CH2O2", "zero_point_energy_less_the_reactants_eV": 0.01, "wavenumbers_per_cm": [3092, 2837, 1643, 1399, 1332, 1178, 1015, 752, 671, 283, 271, 143, 93, 62, 55]}, "positions_Å": "Ru53 4.06 0.75 12.30; Ru54 2.69 3.11 12.36; O65 2.70 1.33 15.36; C66 2.69 2.62 15.44; O67 2.69 3.42 14.50; H68 2.70 1.04 14.39; H69 2.69 2.99 16.47"}, "reactions": [{"sort": "scission of its O–H bond", "equation": "HCOOH → O₂CH* + H*, by O–H scission", "reacting_bonds": {"where_the_path's_search_began": "with the molecule's H brought to a Ru atom bonded to nine Ru, and its O to a Ru atom bonded to nine Ru", "bonds_to_break": ["O65–H68"], "pairs_that_the_search_drew_together": ["H68–Ru57", "O67–Ru61"]}, "outcome": "One saddle was found on the path.", "values": [{"quantity": "barrier, from the bound molecule to the highest saddle", "eV": {"r²SCAN+rVV10": 0.33, "optB88-vdW": 0.34, "rev-vdW-DF2": 0.33, "RPBE": 0.4}, "agreement": "The slab's 3 methods with dispersion span 0.01 eV, or 3% of r²SCAN+rVV10's value."}, {"quantity": "energy of the highest saddle, from the reactants apart", "eV": {"r²SCAN+rVV10": -0.67, "optB88-vdW": -0.5, "rev-vdW-DF2": -0.5, "RPBE": 0.24}, "agreement": "The slab's 3 methods with dispersion agree on the sign, and span 0.17 eV, or 25% of r²SCAN+rVV10's value. RPBE, without dispersion, has the opposite sign to r²SCAN+rVV10."}, {"quantity": "reaction energy with all the products on the surface, from the reactants apart", "eV": {"r²SCAN+rVV10": -2.14, "optB88-vdW": -1.82, "rev-vdW-DF2": -1.81, "RPBE": -0.92}, "agreement": "The slab's 3 methods with dispersion agree on the sign, and span 0.33 eV, or 15% of r²SCAN+rVV10's value. RPBE, without dispersion, has the same sign as r²SCAN+rVV10."}], "states": [{"state": "the path's start", "is": "a minimum", "energy_eV": -1.01, "lengths_Å": {"O65–H68": 1.01, "H68–Ru57": 2.51, "O67–Ru61": 2.16}, "bonded_neighbours_Å": {"Ru57": "9 Ru at 2.55 to 2.73", "Ru61": "O67 2.16, 9 Ru at 2.61 to 2.73", "O65": "H68 1.01, C66 1.30", "O67": "C66 1.23, Ru61 2.16", "H68": "O65 1.01"}, "bader_charges_e": {"Ru57": -0.11, "Ru61": 0.14, "O65": -1.18, "O67": -1.22, "H68": 0.54, "sum over the atoms from the gas": -0.06}, "work_function_eV": 4.47, "dipole_e_Å": 0.4}, {"state": "the saddle", "is": "a saddle", "energy_eV": -0.67, "lengths_Å": {"O65–H68": 1.43, "H68–Ru57": 1.94, "O67–Ru61": 2.1}, "imaginary_wavenumber_per_cm": 911, "bonded_neighbours_Å": {"Ru57": "H68 1.94, 9 Ru at 2.56 to 2.76", "Ru61": "O67 2.10, 9 Ru at 2.61 to 2.76", "O65": "C66 1.25", "O67": "C66 1.26, Ru61 2.10", "H68": "Ru57 1.94, Ru62 1.94"}, "bader_charges_e": {"Ru57": -0.01, "Ru61": 0.22, "O65": -1.15, "O67": -1.2, "H68": 0.09, "sum over the atoms from the gas": -0.47}, "work_function_eV": 4.88, "dipole_e_Å": 0.17, "other_bonds_since_the_reactants": "Ru62–H68 formed"}, {"state": "the path's end", "is": "a minimum", "energy_eV": -2.14, "lengths_Å": {"O65–H68": 3.36, "H68–Ru57": 1.89, "O67–Ru61": 3.35}, "bonded_neighbours_Å": {"Ru57": "H68 1.89, 9 Ru at 2.59 to 2.72", "Ru61": "H68 1.90, 9 Ru at 2.57 to 2.74", "O65": "C66 1.26, Ru50 2.10", "O67": "C66 1.26, Ru49 2.10", "H68": "Ru57 1.89, Ru61 1.90, Ru62 1.91"}, "bader_charges_e": {"Ru57": 0.02, "Ru61": 0.05, "O65": -1.2, "O67": -1.2, "H68": -0.28, "sum over the atoms from the gas": -0.89}, "work_function_eV": 4.81, "dipole_e_Å": 0.2, "other_bonds_since_the_reactants": "Ru49–O67, Ru50–O65, Ru61–H68 and Ru62–H68 formed"}], "vibrations_at_its_top": {"method": "r²SCAN+rVV10, harmonic, with imaginary wavenumbers written as negative", "moving_atoms": "CH2O2", "zero_point_energy_less_the_reactants_eV": -0.2, "wavenumbers_per_cm": [3010, 1570, 1357, 1334, 1014, 819, 745, 590, 326, 304, 211, 90, 57, 33, -912]}, "positions_Å": {"the saddle": "Ru57 6.69 0.77 12.32; Ru61 9.45 0.77 12.36; Ru62 8.07 3.16 12.32; O65 7.85 1.70 15.06; C66 8.92 1.09 15.28; O67 9.72 0.62 14.43; H68 7.70 1.79 13.64; H69 9.20 0.93 16.33", "the path's end": "Ru49 12.13 0.78 12.33; Ru50 10.79 3.12 12.33; Ru57 6.72 0.77 12.33; Ru61 9.41 0.76 12.31; Ru62 8.07 3.13 12.32; O65 10.94 2.96 14.42; C66 11.47 1.96 14.98; O67 11.99 0.96 14.42; H68 8.07 1.56 13.39; H69 11.48 1.97 16.07"}}, {"sort": "scission of one of its C–H bonds", "equation": "HCOOH → CHO₂* + H*, by C–H scission", "reacting_bonds": {"where_the_path's_search_began": "at a C bonded to one H and two O, over one Ru atom", "bonds_to_break": ["C66–H69"], "pairs_that_the_search_drew_together": ["H69–Ru55", "C66–Ru55"]}, "outcome": "One saddle was found on the path. The product has a lower form, which a learned potential found and DFT relaxed, and the way to it wasn't calculated. The reaction energy is that form's.", "doubts": ["Some of these results are doubtful; see the notes after them."], "values": [{"quantity": "barrier, from the bound molecule to the highest saddle", "eV": {"r²SCAN+rVV10": 0.25, "optB88-vdW": 0.38, "rev-vdW-DF2": 0.35, "RPBE": 0.62}, "agreement": "The slab's 3 methods with dispersion span 0.13 eV, or 52% of r²SCAN+rVV10's value."}, {"quantity": "energy of the highest saddle, from the reactants apart", "eV": {"r²SCAN+rVV10": -0.76, "optB88-vdW": -0.46, "rev-vdW-DF2": -0.48, "RPBE": 0.46}, "agreement": "The slab's 3 methods with dispersion agree on the sign, and span 0.30 eV, or 39% of r²SCAN+rVV10's value. RPBE, without dispersion, has the opposite sign to r²SCAN+rVV10."}, {"quantity": "reaction energy with all the products on the surface, from the reactants apart", "eV": {"r²SCAN+rVV10": -1.74, "optB88-vdW": -1.38, "rev-vdW-DF2": -1.44, "RPBE": -0.6}, "agreement": "The slab's 3 methods with dispersion agree on the sign, and span 0.36 eV, or 21% of r²SCAN+rVV10's value. RPBE, without dispersion, has the same sign as r²SCAN+rVV10."}], "notes": ["In the potential, 2 of the 42 paths that were found reached the product with no saddle."], "states": [{"state": "the saddle", "is": "a saddle", "energy_eV": -0.76, "lengths_Å": {"C66–H69": 1.09, "H69–Ru55": 3.22, "C66–Ru55": 3.07}, "imaginary_wavenumber_per_cm": 85, "bonded_neighbours_Å": {"Ru55": "9 Ru at 2.55 to 2.73", "C66": "H69 1.09, O67 1.30, O65 1.44, Ru50 2.12", "H69": "C66 1.09"}, "bader_charges_e": {"Ru55": -0.03, "C66": 1.05, "H69": 0.09, "sum over the atoms from the gas": -0.48}, "work_function_eV": 4.62, "dipole_e_Å": 0.31, "other_bonds_since_the_reactants": "Ru50–C66, Ru50–O67 and Ru54–O65 formed"}, {"state": "the settled product", "bonded_neighbours_Å": {"Ru55": "H69 1.83, C66 2.02, 9 Ru at 2.67 to 2.77", "C66": "O67 1.27, O65 1.33, Ru55 2.02", "H69": "Ru55 1.83, Ru54 1.89, Ru59 1.92"}, "bader_charges_e": {"Ru55": 0.17, "C66": 1.31, "H69": -0.27}, "work_function_eV": 4.68, "dipole_e_Å": 0.27}], "notes_on_the_results": {"doubts": ["Another proposed path, which might be lower, came to nothing in DFT. The path has a hump, at which no saddle was found.", "At the saddle none of the step's own bonds is clearly forming or breaking: each is either well beyond a bond's length or little changed by the unstable mode, in which H69 moves most. So it's either a very loose saddle or that of another motion on the way, such as a group's turning. Values that rest on it are this path's, and a better path may lie lower."]}}], "rates": {"about": "Rates are by transition-state theory, from each named method's energies on r²SCAN+rVV10's structures, with a value for each temperature. The spread is the range of the methods' logarithms. rev-vdW-DF2 and optB88-vdW are close kin, so their agreement shows little. Gases are ideal, with their translation, rigid rotation, symmetry number and spin. Calculated vibrations are r²SCAN+rVV10's harmonic ones, of the whole molecule and of the surface's light atoms that it engages. A small imaginary one counts as real, and any under 50 cm⁻¹ is raised to that. Estimated vibrations come from a rule of ours, which turns a gas's rigid motions into soft vibrations and is fitted to calculated ones, so their prefactors are only typical ones. On 919 calculated states, most of them outside that fit, it misses the free energy's thermal part by 12% on average (about 13-fold in a rate at 280 °C), and by far more with bulky ligands, so it's shifted to match a like calculated state where there is one. Every site is taken to cover 0.2 nm², to match the calculated one, to ignore its neighbours and to trap each molecule that strikes it while it's empty. Desorption follows from that by detailed balance. “At once” marks a constant over kT/h, about 10¹³ s⁻¹, where this theory fails and no spread is given. A reaction's rate is how fast an unreacted site is converted for good, if that were its only reaction. A product can fall back until its by-product leaves, or until a further step uses it up, which is assumed to take a second. Only the time that a site spends unreacted is counted, so a rate can exceed that step's. An H atom that splits off an arriving molecule on a metal is assumed not to return. The rate includes the wait for a molecule, so it can't exceed the collisions, and methods that all reach that limit may still differ on the barrier. Tunnelling, other conformers and a weakly bound molecule's free gliding are left out, so the spread isn't the whole error. These are single steps on an ideal face, and not rates of growth.", "celsius": [150, 250, 350, 450], "gas_pressure_Pa": 10, "log10_collisions_with_a_site_per_second": [4.6, 4.5, 4.5, 4.5], "the_whole_molecule": {"vibrations": "calculated", "entropy_of_adsorption_J_per_mol_K_at_250_C_and_1_bar": -160, "desorption": {"log10_prefactor_per_second_at_250_C": 16.7, "arrhenius_activation_energy_eV_at_250_C": {"r²SCAN+rVV10": 0.94, "rev-vdW-DF2": 0.76, "optB88-vdW": 0.78}, "log10_rate_constant_per_second": {"r²SCAN+rVV10": [5.4, 7.6, 9.0, 10.0], "rev-vdW-DF2": [7.6, 9.3, 10.5, 11.3], "optB88-vdW": [7.4, 9.2, 10.4, 11.2], "spread": [2.2, 1.7, 1.5, 1.3]}}, "log10_share_of_sites_taken_if_it_did_not_react": {"r²SCAN+rVV10": [-0.9, -3.1, -4.5, -5.6], "rev-vdW-DF2": [-3.0, -4.8, -6.0, -6.9], "optB88-vdW": [-2.8, -4.6, -5.9, -6.7], "spread": [2.1, 1.7, 1.5, 1.3]}}, "reactions": [{"equation": "HCOOH → O₂CH* + H*, by O–H scission", "note": "By r²SCAN+rVV10 at 450 °C its H could return within a second, so its rate holds only if that H is carried off.", "vibrations": "calculated and estimated", "over_its_transition_state_from_the_bound_molecule": {"log10_prefactor_per_second_at_250_C": 13.4, "arrhenius_activation_energy_eV_at_250_C": {"r²SCAN+rVV10": 0.18, "rev-vdW-DF2": 0.17, "optB88-vdW": 0.18}, "log10_rate_constant_per_second": {"r²SCAN+rVV10": [11.4, 11.7, 12.0, 12.2], "rev-vdW-DF2": [11.5, 11.8, 12.1, 12.3], "optB88-vdW": [11.3, 11.7, 12.0, 12.2], "spread": [0.2, 0.1, 0.1, 0.1]}}, "log10_reverse_rate_constant_per_second": {"r²SCAN+rVV10": [-2.7, 0.5, 2.7, 4.3], "rev-vdW-DF2": [-0.9, 2.0, 4.0, 5.4], "optB88-vdW": [-0.9, 2.0, 4.0, 5.4], "spread": [1.8, 1.5, 1.3, 1.1]}, "log10_chance_that_a_colliding_molecule_reacts_before_it_leaves": {"r²SCAN+rVV10": [0.0, 0.0, 0.0, 0.0], "rev-vdW-DF2": [0.0, 0.0, 0.0, 0.0], "optB88-vdW": [0.0, 0.0, 0.0, 0.0], "spread": [0.0, 0.0, 0.0, 0.0]}, "log10_rate_per_site_per_second_if_it_were_the_only_reaction": {"r²SCAN+rVV10": [4.6, 4.5, 4.5, 4.5], "rev-vdW-DF2": [4.6, 4.5, 4.5, 4.4], "optB88-vdW": [4.6, 4.5, 4.5, 4.4], "spread": [0.0, 0.0, 0.0, 0.1]}}, {"equation": "HCOOH → CHO₂* + H*, by C–H scission", "note": "By r²SCAN+rVV10 at 350 °C its H could return within a second, so its rate holds only if that H is carried off.", "vibrations": "calculated", "over_its_transition_state_from_the_bound_molecule": {"log10_prefactor_per_second_at_250_C": 11.5, "log10_rate_constant_per_second": {"r²SCAN+rVV10": [8.7, 9.2, 9.6, 9.9], "rev-vdW-DF2": [7.5, 8.2, 8.8, 9.2], "optB88-vdW": [7.0, 7.9, 8.5, 8.9], "spread": [1.7, 1.3, 1.1, 1.0]}}, "log10_rate_per_site_per_second_if_it_were_the_only_reaction": {"r²SCAN+rVV10": [4.6, 4.5, 4.4, 4.1], "rev-vdW-DF2": [4.2, 3.4, 2.8, 2.3], "optB88-vdW": [4.1, 3.2, 2.6, 2.2], "spread": [0.5, 1.3, 1.8, 1.9]}}]}, "run_times": ["placing of the adsorbate's starts, by geometry alone: 2 s on 4 vCPUs (Intel Xeon).", "relaxations with a learned potential, and not DFT, 2 runs (69 atoms): 1 to 13 s each on one shared H100.", "anneals by molecular dynamics, and relaxations with a learned potential, and not DFT, 3 runs (69 atoms): 45 to 52 s each on one shared H100.", "search for poses with the learned potential PET-MAD-S 1.6.0 and D3 (69 atoms): 695 s on 16 vCPUs (AMD EPYC).", "r²SCAN+rVV10 relaxation, with the learned potential PET-MAD choosing the steps, 9 runs (64 to 69 atoms): 88 to 371 s each on 16 vCPUs (AMD EPYC, Intel Xeon).", "r²SCAN+rVV10 single point, with a search for lower electronic states, 10 runs (64 to 69 atoms): 489 to 1,094 s each on 16 vCPUs (AMD EPYC, Intel Xeon).", "r²SCAN+rVV10 relaxation of a molecule in the DFT code, with the learned potential PET-MAD choosing the steps (5 atoms): 20 s on 8 vCPUs (AMD EPYC).", "r²SCAN+rVV10 single point of a molecule in the DFT code, with a search for lower electronic states (5 atoms): 20 s on 8 vCPUs (AMD EPYC).", "search for the step's paths with the learned potential PET-MAD and D3(BJ), 2 runs (69 atoms): 1,682 to 2,733 s each on 16 vCPUs (AMD EPYC).", "r²SCAN+rVV10 search for saddles and their ends in the DFT code, with the learned potential PET-MAD choosing the steps, 2 runs (69 atoms): 2,242 to 11,364 s each on 16 vCPUs (AMD EPYC).", "rev-vdW-DF2 single point of a molecule in the DFT code, with a search for lower electronic states (5 atoms): 15 s on 8 vCPUs (AMD EPYC).", "optB88-vdW single point of a molecule in the DFT code, with a search for lower electronic states (5 atoms): 12 s on 8 vCPUs (AMD EPYC).", "RPBE single point of a molecule in the DFT code, with a search for lower electronic states (5 atoms): 9 s on 8 vCPUs (AMD EPYC).", "rev-vdW-DF2 single point, with a search for lower electronic states, 3 runs (64 to 69 atoms): 306 to 386 s each on 16 vCPUs (AMD EPYC, Intel Xeon).", "optB88-vdW single point, with a search for lower electronic states, 3 runs (64 to 69 atoms): 277 to 321 s each on 16 vCPUs (AMD EPYC).", "RPBE single point, with a search for lower electronic states, 3 runs (64 to 69 atoms): 207 to 352 s each on 16 vCPUs (AMD EPYC).", "rev-vdW-DF2 single points on 3 structures in the DFT code, with a search for lower electronic states, 2 runs (69 atoms): 727 to 809 s each on 16 vCPUs (AMD EPYC).", "optB88-vdW single points on 3 structures in the DFT code, with a search for lower electronic states, 2 runs (69 atoms): 728 to 883 s each on 16 vCPUs (AMD EPYC).", "RPBE single points on 3 structures in the DFT code, with a search for lower electronic states, 2 runs (69 atoms): 804 to 992 s each on 16 vCPUs (AMD EPYC).", "r²SCAN+rVV10 force constants by finite differences in the DFT code, 4 runs (69 atoms): 1,370 to 1,779 s each on 16 vCPUs (AMD EPYC, Intel Xeon).", "r²SCAN+rVV10 force constants by finite differences in the DFT code (5 atoms): 75 s on 8 vCPUs (AMD EPYC)."]}